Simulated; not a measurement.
{"formula": "Fe3Sn2", "space_group": "R-3m", "property": "relaxed structure and ground state", "method": {"name": "r²SCAN", "program": "dft", "spin_orbit_shift_from": {"band gap": "r²SCAN+SOC", "formation energy": "r²SCAN+SOC"}, "in_general": "The crystal is relaxed with density functional theory in a plane-wave PAW code, using r²SCAN, a meta-GGA functional, with spin. DFT starts from a learned potential's guess (PET-MAD or PET-OMat) where that lies near the starting structure, and from the starting structure too where the guess goes far. A few collinear magnetic orders are tried wherever a moment survives, and the relaxation keeps the starting symmetry unless such an order lowers it. All this is at 0 K, for perfectly ordered crystals, without zero-point energy, spin–orbit coupling, a Hubbard U or long-range dispersion forces.", "caveats": ["Grey tin, the reference for Sn, really lies about 0.02 eV per atom below white tin, the metal (Mehl et al., arXiv:2010.07168), and r²SCAN makes that 0.13. So a metal's formation energy can be about 0.1 eV too high for each Sn atom, as our fit to measured intermetallics also finds, with a wide scatter. That changes its energy above competing phases only as far as elemental Sn is one of those competing phases.", "In our tests r²SCAN made most magnetic metals' net moments too large, a few by over half. A weak moment can be several times too large, and even a large one may not be real.", "r²SCAN puts the magnetic metals Cr, Fe and Co too low in energy beside many of their compounds, so one that has been made can seem unstable, most of all where that element is among its competing phases. In our tests, the formation energies of CoSb, Co₂P, Zr₂Co, HfCo₂, FeGe, FeSi and Cr₃Si lay about 0.1 to 0.2 eV per atom above measured ones, but those of Pt's alloys with Cr or Fe (CrPt₃, FePt, FePt₃ and Fe₃Pt) lay about as far below."]}, "notes": ["r²SCAN puts the magnetic metals Cr, Fe and Co too low in energy beside many of their compounds, so one that has been made can seem unstable, most of all where that element is among its competing phases. In our tests, the formation energies of CoSb, Co₂P, Zr₂Co, HfCo₂, FeGe, FeSi and Cr₃Si lay about 0.1 to 0.2 eV per atom above measured ones, but those of Pt's alloys with Cr or Fe (CrPt₃, FePt, FePt₃ and Fe₃Pt) lay about as far below. Grey tin, the reference for Sn, really lies about 0.02 eV per atom below white tin, the metal (Mehl et al., arXiv:2010.07168), and r²SCAN makes that 0.13. So a metal's formation energy can be about 0.1 eV too high for each Sn atom, as our fit to measured intermetallics also finds, with a wide scatter. That changes its energy above competing phases only as far as elemental Sn is one of those competing phases.", "In our tests r²SCAN made most magnetic metals' net moments too large, a few by over half. A weak moment can be several times too large, and even a large one may not be real."], "values": {"volume_Å3_per_atom": 16.42, "density_g_per_cm3": 8.19, "formation_energy_eV_per_atom": 0.07, "cohesive_energy_eV_per_atom": 4.03, "band_gap_eV": 0.0, "formation_energy_with_spin_orbit_eV_per_atom": 0.071, "band_gap_with_spin_orbit_eV": 0.0, "magnetic_order": "ferromagnetic", "net_spin_moment_μB_per_formula_unit": 7.33, "largest_atomic_spin_moment_μB": 2.64}, "structure": {"cell": {"a": 5.333, "c": 20.008}, "sites": [["Fe", "18h", 0.1596, 0.8404, 0.4468], ["Sn", "6c", 0, 0, 0.1047], ["Sn", "6c", 0, 0, 0.3303]], "relaxed_in": "r²SCAN", "starting_structure": "a calculated one from the Materials Project", "before_relaxation": {"space_group": "R-3m", "cell": {"a": 5.327, "c": 20.003}, "sites": [["Fe", "18h", 0.1595, 0.8405, 0.4469], ["Sn", "6c", 0, 0, 0.1046], ["Sn", "6c", 0, 0, 0.3303]]}}, "notes_on_the_results": {"notes": ["Relaxed Fe₃Sn₂: space group R-3m, 10 atoms in the primitive cell, 16.42 Å³ per atom, 8.19 g/cm³", "Neighbours: Fe has 6 Fe (2 at 2.55, 2 at 2.59 and 2 at 2.78 Å) and 5 Sn at 2.67 to 2.81 Å. Sn1 has 9 Fe (6 at 2.67 and 3 at 2.81 Å). Sn2 has 6 Fe (3 at 2.73 and 3 at 2.76 Å) and 3 Sn at 3.08 Å.", "Formation energy: 0.070 eV per atom, from ferromagnetic bcc Fe (space group Im-3m) and grey Sn (space group Fd-3m).", "Magnetism: ferromagnetic, with a net moment of 7.33 μB per formula unit (μ₀M = 1.040 T). The moments within atomic spheres, whose radii are about 0.4 of each atom's shortest bond and so grow with it, are Fe 2.64, Sn1 −0.11, Sn2 −0.08 μB.", "This is the lowest state found from 11 collinear starts. On the structure relaxed from parallel spins, rougher runs with fewer k-points give the states these energies in meV per Fe, by the share of Fe–Fe pairs that are opposed: parallel, 0; none at 2.55 Å, none at 2.59 Å, none at 2.77 Å and all at 4.55 Å, +14.0; none at 2.55 Å, none at 2.59 Å, 2/3 at 2.77 Å and 1/3 at 4.55 Å, +98; none at 2.55 Å, all at 2.59 Å, none at 2.77 Å and none at 4.55 Å, +135. With each relaxed and with the full k-points, the best other state lies 9.8 meV per Fe higher. The list leaves out further states, from +136 up.", "Band gap (r²SCAN): none, so it is a metal. The density of states at the Fermi level, averaged over about 0.1 eV, is 0.53 per eV per atom. Its spin polarisation is 23%, in favour of the minority spin.", "In r²SCAN it is a metal with spin–orbit coupling and without it. The coupling raises the density of states at the Fermi level by 0.01 per eV per atom, to 0.54.", "Spin moments in μB with the coupling (and without it, on the same k-mesh), started from the ground state's own along c: Fe 2.61 (2.62), net 7.23 (7.24) per formula unit. Orbital moments aren't counted.", "In r²SCAN the coupling raises the formation energy by 0.001 eV per atom, to 0.071."]}, "run_times": {"this_calculation": ["r²SCAN single point, 16 runs: from 7 s (10 atoms, 256 k-points, spin-polarised, light settings) to 76 s (10 atoms, 784 k-points, spin-polarised) on 4 vCPUs, summing to 7.9 min.", "r²SCAN relaxation, 5 runs (spin-polarised): from 25 s (20 atoms, 121 k-points, 6 steps) to 3.2 min (10 atoms, 245 k-points, 6 steps) on 4 vCPUs, summing to 6.0 min.", "r²SCAN relaxation (20 atoms, 120 k-points, spin-polarised, 8 steps): 58 s on 16 vCPUs (Intel Xeon).", "r²SCAN single point with band energies (10 atoms, 784 k-points, bands at 165 k-points, spin-polarised): 82 s on 4 vCPUs (Intel Xeon 6975P-C).", "r²SCAN single point with density of states (10 atoms, 128 k-points, 1,024-point k-mesh for the density of states, spin-polarised): 1.7 min on 4 vCPUs (AMD EPYC 7R43).", "r²SCAN+SOC single point with density of states (10 atoms, 128 k-points, 1,024-point k-mesh for the density of states): 7.6 min on 4 vCPUs (AMD EPYC 9R14).", "Together these used 1.9 vCPU-hours."]}}